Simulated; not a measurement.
{"formula": "Rb3Hg2F9", "space_group": "P-3m1", "property": "Bader charges", "method": {"name": "r²SCAN, with Bader's analysis of the density", "program": "our DFT code", "known_error": "In our tests on over 100 crystals, our DFT code's and VASP's mean charges of an element differed by 0.01 e in the median, and by about 0.3 e at most, in perchlorates, where our DFT code's match a calculation with all the electrons."}, "notes": ["A Bader charge is not an oxidation state: in a salt it's usually smaller, and in an alloy it also counts how the atoms share the space.", "Our own script averages the atoms' charges, and gives any maximum of the density on a bond between two like atoms of a non-metal or metalloid to those atoms.", "The values leave out spin–orbit coupling.", "The remaining notes are on the crystal's structure and ground state.", "r²SCAN can choose the wrong magnetic order, or give one to a crystal that really has none."], "caution": "The crystal's structure or ground state is in some doubt; see the notes after the results.", "structure": {"cell": {"a": 6.165, "c": 7.827}, "sites": [["Rb", "1a", 0, 0, 0], ["Rb", "2d", "1/3", "2/3", 0.3697], ["Hg", "2d", "1/3", "2/3", 0.8349], ["F", "3e", 0.5, 0, 0], ["F", "6i", 0.1682, 0.8318, 0.6862]], "relaxed_in": "r²SCAN", "starting_structure": "a calculated one from the Alexandria database"}, "values": {"mean_charges_e": {"Rb": 0.92, "Hg": 1.54, "F": -0.65}, "mean_basin_volumes_Å3": {"Rb": 26.1, "Hg": 15.2, "F": 16.4}}, "ground_state": {"method": "r²SCAN", "program": "our DFT code", "energy_above_hull_meV_per_atom": 46, "magnetic_order": "antiferromagnetic", "kind_of_order_is_decided_in_this_method": false}, "notes_on_the_results": {"notes": ["The remaining notes are on the crystal's structure and ground state.", "The magnetic order is undecided, since the states that were compared may fill their orbitals differently.", "In its magnetic order, a distortion strains the crystal by up to 1.8% and shifts atoms by up to 0.04 Å, which is averaged out in the structure that is given.", "In r²SCAN, a gap as narrow as this crystal's is often half the real one, or less."]}, "run_times": {"this_property": ["Our DFT code, r²SCAN single point with Bader charges (28 atoms, 72 k-points, spin-polarised): 33 s on 16 vCPUs (Intel Xeon)."]}}